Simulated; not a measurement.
{"defect": "a vacancy of P", "passivant": "2 H", "place": "2.0 Å into the InP from interface 1, the upper cation-terminated (001) face of InP under Al₂O₃", "stack": "Al₂O₃ on In-terminated InP(001)", "series": ["the passivants of one P vacancy (at P89, a vacancy of P) in a stack of Al₂O₃ on In-terminated InP(001), by the passivant"], "model": "The clean cell has 262 atoms and is 11.8 × 11.8 Å in the plane. It repeats 19 Å of InP and 13 Å of amorphous Al₂O₃, with no vacuum. The cell is a periodic stack of 19 Å of InP(001), at its own r²SCAN lattice in the plane, and 13 Å of amorphous Al₂O₃, of about 3.2 g/cm³. The channel's two faces have 34 In–O and 2 In–H bonds. The film has just enough oxygen to close every shell. The learned potentials NEP89 and PET-MAD melted the film and cooled it over about 140 ps, with restraints that kept the faces' chosen bonds, the layers and a small dipole, and kept it from crystallising. It was chosen from several such quenches for a clean gap and a weak field in the channel, in r²SCAN, as Al₂O₃ on cation-terminated In₀.₅Ga₀.₅As(001), whose elements were then changed. r²SCAN made and undid 12 defects in it, to let it settle, and relaxed its atoms and its period. A real interface has many local structures, and this is only one model. The disorder of so small a cell leaves a built-in field of about 0.5 V/nm in the film, in HSE06, which shifts its levels with depth.", "method": "Plane-wave PAW DFT in our DFT code, with waves that fade out about a cutoff of 510 eV and end at 561, the one k-point (¼, ¼, ¼) and 0.01 eV of Gaussian smearing. The meta-GGA r²SCAN and the screened hybrid HSE06 each relaxed all the atoms, at a fixed lattice. The learned potential PET-MAD, which knows no charge, relaxed 78 starts of the bare defect and 142 with the passivant, and proposed their forms. Rough neutral single points, and then the relaxed states' orbitals, suggested which charges could be stable with the Fermi level between about -1.6 and 2.9 eV on HSE06's scale below. No charge past ±4 was tried, nor past ±2 in a cell that differs from the clean one only by an O atom or an added H. r²SCAN relaxed the likeliest forms, and any that were built by rule, with the charge +3, +2, +1, 0, −1, −2, −3 or −4 when bare and +3, +2, +1, 0 or −1 with the passivant. In each charge that the bare defect or the passivated one held, it also relaxed any new form among the lowest two that another learned potential found from those forms and 32 or more distortions. For the bare and the passivated defect that search had two rounds, whose starts and forms are counted together, repeats included. The second had more and other distortions, and handed up to twice as many forms to r²SCAN. Since the first binding energies suggested that the two cells had settled differently, each was then also started from the other's stable states, with the passivant taken out or put in as ions. HSE06 relaxed the lowest of them, and further starts. Each charge's lowest state was then solved again with a free spin and a search for lower electronic states. A charge counts only if it stays at the defect, and its periodic images are removed by this study's own solution of Komsa and Pasquarello's model for layered dielectrics. The single points are only of the charges that HSE06 holds. So small a cell can't show a shallow level. A layer's band edges are calculated apart, in the same functional on a k-mesh, and lined up by the potential at its inner atoms. They are the bulk material's, and lack a thin layer's confinement, though a monolayer's are those of the lone sheet. A crystal's have r²SCAN's shift from spin–orbit coupling, which nothing else has, and a glass's lie in the tails of its bands. No energy has vibrations or temperature.", "known_errors": "Against 10 measured activation energies of H₂'s reaction with dangling bonds and of the H's loss, with zero-point terms, HSE06 was 0.35 eV off on average (16% of their size). That missed our marks, but beat predicting no change between like cases. The others' mean misses were: HISS 0.36 eV (17%), r²SCAN 0.39 eV (18%). At the Si and Ge of a channel, its barriers counted from H₂ in the gas were on average 0.33 eV too low (21%), and its energies to free an H atom 0.48 eV too high (18%). Some of the measured barriers count from H₂ dissolved in the oxide, which could move that first error by 0.1 eV (6%) either way. Those are all in Si, SiGe, SiC or SiO₂, and no other material's, passivant's or step's energy was checked. r²SCAN's anharmonic X–H stretches were on average 2.6% from 12 measured ones, some of them on free surfaces. That failed our check, as it did no better between like cases than predicting no change. Against 10 measured levels of dangling bonds at Si and SiC under SiO₂, HSE06 was 0.58 eV off on average (28% of the gap). That failed our check, as it did no better between like cases than predicting no change. On Si its +1/0 levels were on average 0.31 eV too low (28%), and its 0/−1 levels 0.13 eV too high (12%). On SiC those of a C adatom over a second-layer C, which may not be the measured centre, were 2.01 eV too high (62%). Against 46 measured levels of main-group defects in bulk crystals, placed in the middle of such stacks' channels, HSE06 gave a value for 43, and was 0.13 eV off on average (7% of the gap). That missed our marks, but beat predicting no change between like cases. Against 24 measured levels of transition metals placed likewise, HSE06 was 0.18 eV off on average (13% of the gap). That passed our check. Against 9 measured levels in insulators, which are less surely assigned, HSE06 gave a value for 7, and was 0.54 eV off on average (8% of the insulator's calculated gap), mostly too low. That missed our marks, but beat predicting no change between like cases. Against 36 measured valence offsets at insulators, HSE06 was 0.73 eV off on average (36% of their size), mostly too low. That missed our marks, but beat predicting no change between like cases. HSE06's isotropic hyperfine couplings were a median of 22% from 9 measured ones. That missed our marks, but beat predicting no change between like cases. This stack's HSE06 barrier for electrons from the valence edge of InP into amorphous Al₂O₃, as a mean over its interfaces, is 0.16 eV (4%) over the median of 2 laboratories' measurements, which span 0.6 eV. A 4×4 k-mesh moved r²SCAN's formation energies of seven defects by up to 0.03 eV (about 1%) in a stack on Si that is 12 Å wide, and a Si vacancy's by 0.18 eV (about 5%) in one of 11 Å. The search for forms had one round unless the method says two, and it can miss a lower one, above all in a glass. After one round, a harder search put some charge over 0.1 eV lower in r²SCAN in 18 of 70 random defects, by 0.55 eV on average (19% of those formation energies) and up to 1.3. After two, a third round did so in 8 of 50 others, by 0.47 eV on average (23% of those formation energies) and up to 1.0. A state with fewer than two unpaired electrons had our DFT code's light search for lower electronic states, and its standard one lowered none of 180 such states. In 139 defects, VASP's r²SCAN levels on the same structures differed by 0.02 eV on average (0.8% of the first layer's HSE06 gap). In 73 cases drawn at random, a wider search from another seed found a passivated form over 0.1 eV lower in r²SCAN for 21, by up to 3.44 eV (74% of its binding energy). In 69 cases, VASP's r²SCAN binding energy on the same structures differed by 0.03 eV on average (0.5%).", "notes": ["In HSE06's charge +3 the passivant has left the defect's own atoms, and bonds to P94 and P96.", "In HSE06's charge +2 the passivant has left the defect's own atoms, and bonds to P94 and P96.", "In HSE06's charge +1 the passivant has left the defect's own atoms, and bonds to P94 and P96.", "In HSE06's charge 0 the passivant has left the defect's own atoms, and bonds to P94 and P96.", "In HSE06's charge −1 the passivant has left the defect's own atoms, and bonds to P94 and P96.", "The lone interstitial: In HSE06's charge +1 it brings the new bond P57–H263. In HSE06's charge −1 it brings the new bond In66–H263.", "At a level outside the gap of InP, one of the two charges would in time give its carrier to those bands. It stays at the defect here, since this thin cell's gap is wider or its own atoms hold it.", "Bare: In HSE06 these atoms have left their sites in the clean stack, by up to 1.7 Å: in charge +1, 0 and −1, In99. The energies and levels of such a charge include that rearrangement.", "Bare: In charge +1 the atoms ended in different forms in HSE06 and r²SCAN, so part of their difference is one of structure.", "With the passivant: In HSE06 these atoms have left their sites in the clean stack, by up to 1.7 Å: in charge +3, +2, +1, 0 and −1, In99. The energies and levels of such a charge include that rearrangement.", "With the passivant: In charge +2 the atoms ended in different forms in HSE06 and r²SCAN, so part of their difference is one of structure.", "Bare: In a separate study, in a cell of twice the area, charge 0 didn't stay at the defect or gave no result, so it may be bound only by the small cell.", "Bare: In HSE06's charge −1 the atoms that have moved or rebonded reach nearly or right across the cell, so that form may need its own periodic images. "], "conventions": "Edges, levels and orbitals count from each functional's own valence edge of InP, where that layer comes nearest to the bare defect, though a lone interstitial inside that layer counts from the edge at its own place. A built-in field makes that edge vary with depth, which moves any energy that changes the charge. A binding energy is what it takes to remove the passivant, and a reaction energy is negative where passivation gives energy off. An energy at an edge or at mid-gap has the Fermi level there in InP, and each defect in its lowest held charge. Atoms keep their numbers in the clean stack, added ones follow those, and z runs across the layers. Each near atom is at its periodic image nearest the defect, so a bond may cross the cell's edge. An IAO charge is an atom's charge in our DFT code's intrinsic atomic orbitals.", "band_edges_eV": {"HSE06": {"InP": {"valence": 0.0, "conduction": 1.32}, "amorphous Al₂O₃": {"valence": -1.73, "conduction": 3.7}}, "HISS": {"InP": {"valence": 0.0, "conduction": 1.7}, "amorphous Al₂O₃": {"valence": -2.2, "conduction": 4.31}}, "TASK": {"InP": {"valence": 0.0, "conduction": 1.78}, "amorphous Al₂O₃": {"valence": -1.27, "conduction": 4.85}}, "r²SCAN": {"InP": {"valence": 0.0, "conduction": 1.0}, "amorphous Al₂O₃": {"valence": -1.17, "conduction": 3.21}}, "G₀W₀ from HSE06, in the bulk crystal, on HSE06's scale, with no like correction to the defect's levels": {"known_error": "G₀W₀'s edges aren't shown to be better than the hybrids'. It has no vertex terms or vibrations, its gap of Si is 1.41 eV, or 26% over the 1.12 measured at room temperature, and a start from r²SCAN made seven crystals' gaps 6 to 15% narrower.", "InP": {"valence": -0.57, "conduction": 0.9}}}, "binding_energy_eV": {"against 2 free H atoms": {"with both in charge +3": {"HSE06": 6.08, "HISS": 6.19, "r²SCAN": 6.36}, "with both in charge +2": {"HSE06": 5.97, "HISS": 6.13, "r²SCAN": 6.14}, "with both in charge +1": {"HSE06": 5.05, "HISS": 5.14, "r²SCAN": 5.14}, "with both in charge 0": {"HSE06": 5.02, "HISS": 5.1, "r²SCAN": 5.1}, "with both in charge −1": {"HSE06": 4.89, "HISS": 4.99, "r²SCAN": 4.97}, "at the valence edge": {"HSE06": 6.05, "HISS": 6.19, "r²SCAN": 5.71}, "at mid-gap": {"HSE06": 5.05, "HISS": 5.14, "r²SCAN": 5.14}, "at the conduction edge": {"HSE06": 4.96, "HISS": 4.99, "r²SCAN": 5.08}}, "against 2 separate atoms of interstitial H, as found at one place 9.1 Å into the InP": {"at the valence edge, where HSE06 gives that the charge +1": {"HSE06": 1.84, "r²SCAN": 1.88}, "at mid-gap, where HSE06 gives that the charge +1": {"HSE06": 2.16, "r²SCAN": 2.31}, "at the conduction edge, where HSE06 gives that the charge −1": {"HSE06": 3.21, "r²SCAN": 3.2}}}, "reaction_energy_at_mid-gap_eV": {"exchanging atoms with H₂ molecules": {"HSE06": -0.52, "HISS": -0.62, "r²SCAN": -0.47}}, "effect on the gap of InP": {"bare, it has a deep level in the gap; with the passivant, it has a deep level in the gap": ["HSE06", "HISS", "TASK", "r²SCAN"]}, "lowest_held_charges_as_the_Fermi_level_rises_through_that_gap": {"bare": {"HSE06": ["+1", "0", "−1"], "HISS": ["+3", "+1", "0", "−1"], "TASK": ["+1", "0", "−1"], "r²SCAN": ["+1", "0", "−1"]}, "passivated": {"HSE06": ["+3", "+1", "0"], "HISS": ["+3", "+1", "0", "−1"], "TASK": ["+3", "+1", "0", "−1"], "r²SCAN": ["+3", "+1", "0"]}}, "charge_transition_levels_eV": {"bare": {"+3/+2, which are never the lowest together in HSE06": {"HSE06": 0.58, "HISS": 0.73, "TASK": 0.13, "r²SCAN": 0.24}, "+3/+1": {"HSE06": -0.01, "HISS": 0.14, "TASK": -0.28, "r²SCAN": -0.33}, "+2/+1, which are never the lowest together in HSE06": {"HSE06": -0.6, "HISS": -0.46, "TASK": -0.68, "r²SCAN": -0.9}, "+1/0": {"HSE06": 1.2, "HISS": 1.42, "TASK": 0.94, "r²SCAN": 0.88}, "0/−1": {"HSE06": 1.26, "HISS": 1.54, "TASK": 1.15, "r²SCAN": 0.99}}, "passivated": {"+3/+2, which are never the lowest together in HSE06": {"HSE06": 0.69, "HISS": 0.79, "TASK": 0.79, "r²SCAN": 0.47}, "+3/+1": {"HSE06": 0.5, "HISS": 0.66, "TASK": 0.45, "r²SCAN": 0.29}, "+2/+1, which are never the lowest together in HSE06": {"HSE06": 0.31, "HISS": 0.53, "TASK": 0.1, "r²SCAN": 0.1}, "+1/0": {"HSE06": 1.23, "HISS": 1.46, "TASK": 1.09, "r²SCAN": 0.92}, "0/−1": {"HSE06": 1.39, "HISS": 1.64, "TASK": 1.27, "r²SCAN": 1.11}}}, "agreement_of_the_functionals": {"spread_of_the_binding_energy_at_mid-gap": "0.09 eV, or 2% of HSE06's binding energy", "all_give_the_reaction_with_the_elements_one_sign": true}, "bare_at_mid-gap_in_HSE06": [{"charge": "+1", "net_spin_moment_mu_B": 0, "atoms": [{"atom": "In98", "bonds_angstrom": {"O110": 2.084, "O107": 2.119, "P90": 2.456, "In99": 2.872}, "bond_angles_degrees": [89.0, 91.9, 93.4, 100.6, 116.3, 150.6], "iao_charge": 0.68, "iao_charge_in_the_clean_stack": 0.81}, {"atom": "In84", "bonds_angstrom": {"P74": 2.483, "P75": 2.503, "P92": 2.515}, "bond_angles_degrees": [115.3, 118.7, 119.3], "iao_charge": 0.42, "iao_charge_in_the_clean_stack": 0.33}, {"atom": "In81", "bonds_angstrom": {"P94": 2.463, "P78": 2.516, "P73": 2.54}, "bond_angles_degrees": [111.4, 115.6, 129.1], "iao_charge": 0.43, "iao_charge_in_the_clean_stack": 0.33}, {"atom": "In99", "bonds_angstrom": {"O105": 2.105, "O111": 2.166, "O137": 2.17, "In98": 2.872}, "bond_angles_degrees": [84.2, 86.6, 88.1, 91.3, 107.0, 163.9], "iao_charge": 0.79, "iao_charge_in_the_clean_stack": 1.0}, {"atom": "P94", "bonds_angstrom": {"In81": 2.463, "In102": 2.532, "In86": 2.554}, "bond_angles_degrees": [90.2, 102.8, 108.9], "iao_charge": -0.38, "iao_charge_in_the_clean_stack": -0.35}, {"atom": "In97", "bonds_angstrom": {"O109": 2.042, "O107": 2.088, "O112": 2.181, "P91": 2.548}, "bond_angles_degrees": [82.7, 96.8, 106.8, 114.1, 116.5, 138.3], "iao_charge": 1.05, "iao_charge_in_the_clean_stack": 0.86}, {"atom": "P96", "bonds_angstrom": {"In104": 2.482, "In83": 2.517, "In88": 2.545}, "bond_angles_degrees": [95.1, 98.4, 102.0], "iao_charge": -0.34, "iao_charge_in_the_clean_stack": -0.31}, {"atom": "O184", "bonds_angstrom": {"Al202": 1.715, "Al143": 1.772, "Al207": 1.836}, "bond_angles_degrees": [89.7, 129.2, 134.8], "iao_charge": -0.92, "iao_charge_in_the_clean_stack": -0.9}], "distances_across_the_defect_angstrom": {"In98–In99": 2.87, "In84–In99": 3.87, "In98–In81": 4.51, "In98–In84": 4.6, "In81–In99": 4.89, "In84–In81": 5.16}, "new_bonds_angstrom": {"In97–O112": 2.18, "In98–In99": 2.87, "In99–O137": 2.17, "Al143–O184": 1.77}, "broken_bonds_angstrom": {"P94–In97": 3.56, "P96–In99": 4.15, "In99–O184": 3.58, "O112–Al143": 3.01}, "largest_move_of_a_host_atom_angstrom": {"within 5 Å": 1.57, "beyond": 1.12}, "localised_orbitals": [{"eV": 1.72, "spin": "both", "filling": 0.0, "share_on_the_near_atoms": 0.64, "largest_shares": {"In84": 0.28, "In98": 0.07, "In99": 0.07, "P75": 0.06}}, {"eV": 1.96, "spin": "both", "filling": 0.0, "share_on_the_near_atoms": 0.48, "largest_shares": {"In81": 0.2, "In84": 0.05, "P73": 0.04, "P78": 0.04}}, {"eV": 2.52, "spin": "both", "filling": 0.0, "share_on_the_near_atoms": 0.43, "largest_shares": {"In99": 0.11, "In98": 0.08, "In84": 0.06, "P90": 0.05}}], "included_correction_for_periodic_images_eV": 0.05}], "passivated_in_HSE06": [{"charge": "+3", "net_spin_moment_mu_B": 0, "atoms": [{"atom": "H263", "bonds_angstrom": {"P96": 1.409}, "iao_charge": 0.03}, {"atom": "H264", "bonds_angstrom": {"P94": 1.409}, "iao_charge": 0.01}, {"atom": "In98", "bonds_angstrom": {"O110": 2.025, "O107": 2.078, "O113": 2.123, "P90": 2.404}, "bond_angles_degrees": [78.5, 90.2, 102.6, 107.8, 108.4, 143.3], "iao_charge": 0.96, "iao_charge_in_the_clean_stack": 0.81}, {"atom": "In84", "bonds_angstrom": {"P74": 2.553, "P75": 2.597, "P92": 2.597, "In99": 3.06}, "bond_angles_degrees": [82.8, 104.3, 107.9, 108.3, 117.1, 131.6], "iao_charge": 0.26, "iao_charge_in_the_clean_stack": 0.33}, {"atom": "In81", "bonds_angstrom": {"P73": 2.473, "P78": 2.474, "P94": 2.499}, "bond_angles_degrees": [110.9, 120.1, 121.7], "iao_charge": 0.46, "iao_charge_in_the_clean_stack": 0.33}, {"atom": "In99", "bonds_angstrom": {"O105": 2.154, "O137": 2.16, "O111": 2.229, "In84": 3.06}, "bond_angles_degrees": [83.4, 84.5, 90.3, 102.4, 112.1, 160.4], "iao_charge": 0.77, "iao_charge_in_the_clean_stack": 1.0}, {"atom": "P94", "bonds_angstrom": {"H264": 1.409, "In81": 2.499, "In86": 2.591, "In102": 2.6}, "bond_angles_degrees": [97.6, 102.6, 103.0, 109.6, 116.6, 124.7], "iao_charge": -0.16, "iao_charge_in_the_clean_stack": -0.35}, {"atom": "In97", "bonds_angstrom": {"O109": 2.029, "O112": 2.14, "O107": 2.152, "P91": 2.59}, "bond_angles_degrees": [81.9, 97.0, 106.2, 109.6, 111.7, 147.5], "iao_charge": 1.06, "iao_charge_in_the_clean_stack": 0.86}], "distances_across_the_defect_angstrom": {"In84–In99": 3.06, "In98–In99": 3.92, "In84–In81": 4.57, "In81–In99": 4.8, "In98–In84": 5.06, "In98–In81": 5.09}, "new_bonds_angstrom": {"In84–In99": 3.06, "P94–H264": 1.41, "P96–H263": 1.41, "In97–O112": 2.14, "In98–O113": 2.12, "In99–O137": 2.16, "In104–O162": 2.33, "Al143–O184": 1.79}, "broken_bonds_angstrom": {"P94–In97": 4.14, "P96–In99": 4.26, "In99–O184": 3.76, "In101–O113": 3.06, "O112–Al143": 3.05, "O162–Al207": 2.89}, "largest_move_of_a_host_atom_angstrom": {"within 5 Å": 1.63, "beyond": 0.43}, "localised_orbitals": [{"eV": 1.34, "spin": "both", "filling": 0.0, "share_on_the_near_atoms": 0.52, "largest_shares": {"In84": 0.12, "In81": 0.12, "In99": 0.08, "P92": 0.04}}, {"eV": 1.5, "spin": "both", "filling": 0.0, "share_on_the_near_atoms": 0.53, "largest_shares": {"In81": 0.18, "In84": 0.13, "In99": 0.1, "P73": 0.05}}], "included_correction_for_periodic_images_eV": 0.39}, {"charge": "+2", "net_spin_moment_mu_B": 1, "atoms": [{"atom": "H263", "bonds_angstrom": {"P96": 1.41}, "iao_charge": 0.05}, {"atom": "H264", "bonds_angstrom": {"P94": 1.41}, "iao_charge": 0.02}, {"atom": "In98", "bonds_angstrom": {"O110": 2.088, "O107": 2.13, "P90": 2.453, "In99": 2.842}, "bond_angles_degrees": [90.3, 92.8, 93.1, 103.8, 117.3, 147.5], "iao_charge": 0.68, "iao_charge_in_the_clean_stack": 0.81}, {"atom": "In84", "bonds_angstrom": {"P74": 2.566, "P75": 2.59, "P92": 2.636}, "bond_angles_degrees": [102.6, 107.9, 107.9], "iao_charge": 0.17, "iao_charge_in_the_clean_stack": 0.33}, {"atom": "In81", "bonds_angstrom": {"P78": 2.476, "P73": 2.476, "P94": 2.51}, "bond_angles_degrees": [112.0, 119.7, 120.7], "iao_charge": 0.44, "iao_charge_in_the_clean_stack": 0.33}, {"atom": "In99", "bonds_angstrom": {"O105": 2.132, "O137": 2.165, "O111": 2.191, "In98": 2.842}, "bond_angles_degrees": [85.3, 86.9, 87.8, 91.6, 103.7, 167.8], "iao_charge": 0.78, "iao_charge_in_the_clean_stack": 1.0}, {"atom": "P94", "bonds_angstrom": {"H264": 1.41, "In81": 2.51, "In86": 2.585, "In102": 2.602}, "bond_angles_degrees": [100.1, 103.1, 103.3, 110.3, 112.6, 125.0], "iao_charge": -0.17, "iao_charge_in_the_clean_stack": -0.35}, {"atom": "In97", "bonds_angstrom": {"O109": 2.029, "O107": 2.075, "O112": 2.119, "P91": 2.577}, "bond_angles_degrees": [83.4, 96.6, 111.2, 113.2, 119.6, 135.1], "iao_charge": 1.08, "iao_charge_in_the_clean_stack": 0.86}], "distances_across_the_defect_angstrom": {"In98–In99": 2.84, "In84–In99": 3.34, "In98–In84": 4.22, "In84–In81": 4.42, "In98–In81": 4.58, "In81–In99": 4.86}, "new_bonds_angstrom": {"P94–H264": 1.41, "P96–H263": 1.41, "In97–O112": 2.12, "In98–In99": 2.84, "In99–O137": 2.17, "Al143–O184": 1.77}, "broken_bonds_angstrom": {"P94–In97": 4.3, "P96–In99": 4.61, "In99–O184": 3.64, "O112–Al143": 3.04}, "largest_move_of_a_host_atom_angstrom": {"within 5 Å": 1.64, "beyond": 0.2}, "hirshfeld_spins": {"In84": 0.34, "In98": 0.1, "P75": 0.09, "In99": 0.07}, "hyperfine_couplings_MHz": [{"atom": "In84", "isotope": "In-115", "isotropic": 3261.3, "principal_values": [3159.3, 3167.9, 3456.8]}, {"atom": "In98", "isotope": "In-115", "isotropic": 1235.0, "principal_values": [1195.4, 1196.4, 1313.2]}, {"atom": "In99", "isotope": "In-115", "isotropic": -366.9, "principal_values": [-399.4, -390.3, -310.9]}, {"atom": "P75", "isotope": "P-31", "isotropic": 177.4, "principal_values": [147.1, 149.8, 235.2]}], "localised_orbitals": [{"eV": 0.23, "spin": "up", "filling": 1.0, "share_on_the_near_atoms": 0.54, "largest_shares": {"In84": 0.29, "In98": 0.09, "P75": 0.09, "In99": 0.07}}, {"eV": 1.14, "spin": "down", "filling": 0.0, "share_on_the_near_atoms": 0.56, "largest_shares": {"In84": 0.28, "In98": 0.09, "P75": 0.07, "In99": 0.07}}, {"eV": 1.41, "spin": "up", "filling": 0.0, "share_on_the_near_atoms": 0.53, "largest_shares": {"In81": 0.3, "P73": 0.07, "P78": 0.05}}, {"eV": 1.47, "spin": "down", "filling": 0.0, "share_on_the_near_atoms": 0.52, "largest_shares": {"In81": 0.29, "P73": 0.06, "P78": 0.05}}], "included_correction_for_periodic_images_eV": 0.22}, {"charge": "+1", "net_spin_moment_mu_B": 0, "atoms": [{"atom": "H263", "bonds_angstrom": {"P96": 1.411}, "iao_charge": 0.05}, {"atom": "H264", "bonds_angstrom": {"P94": 1.413}, "iao_charge": 0.01}, {"atom": "In98", "bonds_angstrom": {"O110": 2.095, "O107": 2.143, "P90": 2.449, "In99": 2.8}, "bond_angles_degrees": [90.0, 93.0, 93.3, 102.3, 115.4, 149.8], "iao_charge": 0.67, "iao_charge_in_the_clean_stack": 0.81}, {"atom": "In84", "bonds_angstrom": {"P74": 2.566, "P75": 2.591, "In81": 3.063}, "bond_angles_degrees": [103.5, 103.8, 109.5], "iao_charge": 0.2, "iao_charge_in_the_clean_stack": 0.33}, {"atom": "In81", "bonds_angstrom": {"P78": 2.559, "P73": 2.584, "P94": 2.722, "In84": 3.063}, "bond_angles_degrees": [94.9, 99.3, 99.6, 101.3, 110.4, 148.9], "iao_charge": 0.2, "iao_charge_in_the_clean_stack": 0.33}, {"atom": "In99", "bonds_angstrom": {"O105": 2.118, "O137": 2.146, "O111": 2.175, "In98": 2.8}, "bond_angles_degrees": [87.0, 88.5, 89.4, 93.2, 104.6, 165.9], "iao_charge": 0.8, "iao_charge_in_the_clean_stack": 1.0}, {"atom": "P92", "bonds_angstrom": {"In100": 2.471, "In103": 2.581, "In87": 2.635}, "bond_angles_degrees": [98.7, 99.2, 113.3], "iao_charge": -0.35, "iao_charge_in_the_clean_stack": -0.32}, {"atom": "P94", "bonds_angstrom": {"H264": 1.413, "In102": 2.577, "In86": 2.601, "In81": 2.722}, "bond_angles_degrees": [101.0, 102.2, 105.2, 105.6, 117.5, 122.2], "iao_charge": -0.17, "iao_charge_in_the_clean_stack": -0.35}], "distances_across_the_defect_angstrom": {"In98–In99": 2.8, "In84–In81": 3.06, "In84–In99": 3.48, "In98–In84": 4.09, "In98–In81": 4.1, "In81–In99": 4.24}, "new_bonds_angstrom": {"In81–In84": 3.06, "P94–H264": 1.41, "P96–H263": 1.41, "In97–O112": 2.13, "In98–In99": 2.8, "In99–O137": 2.15, "Al143–O184": 1.77}, "broken_bonds_angstrom": {"In84–P92": 2.91, "P94–In97": 4.33, "P96–In99": 4.71, "In99–O184": 3.6, "O112–Al143": 3.02}, "largest_move_of_a_host_atom_angstrom": {"within 5 Å": 1.66, "beyond": 0.24}, "localised_orbitals": [{"eV": 1.4, "spin": "both", "filling": 0.0, "share_on_the_near_atoms": 0.5, "largest_shares": {"In84": 0.14, "In81": 0.13, "In87": 0.05, "P92": 0.05}}, {"eV": 2.16, "spin": "both", "filling": 0.0, "share_on_the_near_atoms": 0.41, "largest_shares": {"In99": 0.08, "In98": 0.05, "In84": 0.05, "In101": 0.05}}], "included_correction_for_periodic_images_eV": 0.06, "near_atoms_angstrom": {"H263": [-0.83, -1.12, 0.36], "P96": [-1.6, -0.51, -0.65], "O105": [1.44, -0.78, 1.36], "In83": [-0.08, 0.97, -2.08], "P91": [1.35, 2.43, -0.55], "In100": [2.82, 0.7, 0.53], "Al143": [0.84, -0.14, 2.86], "O162": [-0.55, 0.9, 2.95], "In104": [-3.15, 1.05, 0.49], "In99": [1.99, -2.82, 1.33], "P75": [1.42, -0.55, -3.45], "In97": [1.24, 3.39, 1.82], "In84": [2.47, -2.49, -2.09], "In88": [-3.06, -2.21, -1.99], "P92": [4.37, -0.86, -0.61], "O109": [-0.12, 3.35, 3.33], "H264": [-0.68, 4.72, 0.03], "O111": [0.85, -3.72, 2.96], "O137": [3.51, -2.32, 2.76], "In81": [0.28, -4.63, -2.09], "P78": [-1.52, -3.5, -3.52], "In86": [-3.0, 4.02, -2.04], "P94": [-1.47, 5.64, -0.69], "In103": [-5.57, -1.74, 0.94], "O107": [1.61, 5.44, 1.89], "In102": [-2.99, -5.2, 1.15], "In87": [5.78, 0.88, -1.99], "In98": [3.12, -5.33, 0.79], "P73": [1.47, 5.33, -3.45], "P74": [4.37, -3.56, -3.45], "P90": [4.59, 5.08, -0.57], "O110": [4.58, -4.98, 2.24]}}, {"charge": "0", "net_spin_moment_mu_B": 1, "atoms": [{"atom": "H263", "bonds_angstrom": {"P96": 1.41}, "iao_charge": 0.05}, {"atom": "H264", "bonds_angstrom": {"P94": 1.414}, "iao_charge": 0.01}, {"atom": "In98", "bonds_angstrom": {"O110": 2.132, "O107": 2.15, "P90": 2.461, "In99": 2.79}, "bond_angles_degrees": [90.1, 91.4, 95.9, 100.0, 115.4, 147.8], "iao_charge": 0.62, "iao_charge_in_the_clean_stack": 0.81}, {"atom": "In84", "bonds_angstrom": {"P74": 2.621, "P75": 2.629, "P92": 2.861, "In81": 3.108, "In99": 3.206}, "iao_charge": 0.11, "iao_charge_in_the_clean_stack": 0.33}, {"atom": "In81", "bonds_angstrom": {"P73": 2.626, "P78": 2.633, "P94": 2.721, "In84": 3.108}, "bond_angles_degrees": [92.1, 99.0, 99.6, 102.4, 103.8, 152.3], "iao_charge": 0.11, "iao_charge_in_the_clean_stack": 0.33}, {"atom": "In99", "bonds_angstrom": {"O105": 2.133, "O137": 2.171, "O111": 2.235, "In98": 2.79, "In84": 3.206}, "iao_charge": 0.76, "iao_charge_in_the_clean_stack": 1.0}, {"atom": "P94", "bonds_angstrom": {"H264": 1.414, "In102": 2.555, "In86": 2.564, "In81": 2.721}, "bond_angles_degrees": [100.6, 101.3, 105.2, 105.9, 119.5, 120.8], "iao_charge": -0.17, "iao_charge_in_the_clean_stack": -0.35}, {"atom": "In97", "bonds_angstrom": {"O109": 2.048, "O107": 2.065, "O112": 2.127, "P91": 2.556}, "bond_angles_degrees": [84.1, 95.9, 110.3, 113.8, 118.4, 136.1], "iao_charge": 1.06, "iao_charge_in_the_clean_stack": 0.86}], "distances_across_the_defect_angstrom": {"In98–In99": 2.79, "In84–In81": 3.11, "In84–In99": 3.21, "In98–In81": 3.85, "In98–In84": 3.99, "In81–In99": 4.02}, "new_bonds_angstrom": {"In81–In84": 3.11, "In84–In99": 3.21, "P94–H264": 1.41, "P96–H263": 1.41, "In97–O112": 2.13, "In98–In99": 2.79, "In99–O137": 2.17, "Al143–O184": 1.77}, "broken_bonds_angstrom": {"P94–In97": 4.3, "P96–In99": 4.68, "In99–O184": 3.68, "O112–Al143": 3.0}, "largest_move_of_a_host_atom_angstrom": {"within 5 Å": 1.68, "beyond": 0.2}, "hirshfeld_spins": {"In81": 0.16, "In84": 0.16, "In98": 0.08, "In99": 0.07}, "hyperfine_couplings_MHz": [{"atom": "In84", "isotope": "In-115", "isotropic": 2557.8, "principal_values": [2507.5, 2528.6, 2637.4]}, {"atom": "In81", "isotope": "In-115", "isotropic": 2365.2, "principal_values": [2326.3, 2339.2, 2430.2]}, {"atom": "In98", "isotope": "In-115", "isotropic": 762.5, "principal_values": [739.7, 743.5, 804.3]}, {"atom": "In87", "isotope": "In-115", "isotropic": 516.6, "principal_values": [503.2, 505.2, 541.2]}], "localised_orbitals": [{"eV": 0.15, "spin": "up", "filling": 1.0, "share_on_the_near_atoms": 0.45, "largest_shares": {"In81": 0.14, "In84": 0.11, "In99": 0.07, "P78": 0.07}}, {"eV": 0.27, "spin": "down", "filling": 1.0, "share_on_the_near_atoms": 0.46, "largest_shares": {"In81": 0.15, "In84": 0.13, "In99": 0.07, "P78": 0.07}}, {"eV": 1.04, "spin": "up", "filling": 1.0, "share_on_the_near_atoms": 0.56, "largest_shares": {"In84": 0.15, "In81": 0.14, "In98": 0.07, "In99": 0.06}}, {"eV": 1.64, "spin": "down", "filling": 0.0, "share_on_the_near_atoms": 0.52, "largest_shares": {"In84": 0.14, "In81": 0.13, "In98": 0.06, "In99": 0.05}}], "included_correction_for_periodic_images_eV": -0.04}, {"charge": "−1", "net_spin_moment_mu_B": 0, "atoms": [{"atom": "H263", "bonds_angstrom": {"P96": 1.41}, "iao_charge": 0.05}, {"atom": "H264", "bonds_angstrom": {"P94": 1.415}, "iao_charge": 0.0}, {"atom": "In98", "bonds_angstrom": {"O107": 2.155, "O110": 2.241, "P90": 2.485, "In99": 2.775}, "bond_angles_degrees": [86.3, 89.2, 93.8, 101.5, 115.6, 142.8], "iao_charge": 0.53, "iao_charge_in_the_clean_stack": 0.81}, {"atom": "In84", "bonds_angstrom": {"P75": 2.646, "P74": 2.674, "P92": 2.829, "In99": 3.016, "In81": 3.177}, "iao_charge": 0.07, "iao_charge_in_the_clean_stack": 0.33}, {"atom": "In81", "bonds_angstrom": {"P73": 2.665, "P94": 2.742, "P78": 2.784, "In84": 3.177}, "bond_angles_degrees": [87.0, 93.7, 95.9, 99.1, 104.9, 155.8], "iao_charge": 0.05, "iao_charge_in_the_clean_stack": 0.33}, {"atom": "In99", "bonds_angstrom": {"O105": 2.147, "O137": 2.191, "O111": 2.333, "In98": 2.775, "In84": 3.016}, "iao_charge": 0.7, "iao_charge_in_the_clean_stack": 1.0}, {"atom": "P94", "bonds_angstrom": {"H264": 1.415, "In86": 2.537, "In102": 2.537, "In81": 2.742}, "bond_angles_degrees": [99.5, 99.6, 104.6, 106.9, 116.1, 125.2], "iao_charge": -0.17, "iao_charge_in_the_clean_stack": -0.35}, {"atom": "In97", "bonds_angstrom": {"O107": 2.045, "O109": 2.052, "O112": 2.115, "P91": 2.555}, "bond_angles_degrees": [84.5, 95.5, 109.1, 114.1, 116.4, 138.0], "iao_charge": 1.05, "iao_charge_in_the_clean_stack": 0.86}], "distances_across_the_defect_angstrom": {"In98–In99": 2.77, "In84–In99": 3.02, "In84–In81": 3.18, "In98–In81": 3.34, "In81–In99": 3.8, "In98–In84": 3.91}, "new_bonds_angstrom": {"In81–In84": 3.18, "In84–In99": 3.02, "P94–H264": 1.41, "P96–H263": 1.41, "In97–O112": 2.12, "In98–In99": 2.77, "In99–O137": 2.19, "Al143–O184": 1.78}, "broken_bonds_angstrom": {"P94–In97": 4.24, "P96–In99": 4.64, "In99–O184": 3.74, "In101–O235": 3.09, "O112–Al143": 2.94}, "largest_move_of_a_host_atom_angstrom": {"within 5 Å": 1.69, "beyond": 0.38}, "localised_orbitals": [{"eV": 0.62, "spin": "both", "filling": 1.0, "share_on_the_near_atoms": 0.51, "largest_shares": {"In81": 0.18, "In84": 0.1, "In99": 0.1, "In98": 0.07}}, {"eV": 1.08, "spin": "both", "filling": 1.0, "share_on_the_near_atoms": 0.57, "largest_shares": {"In84": 0.15, "In81": 0.12, "In98": 0.1, "In99": 0.07}}], "included_correction_for_periodic_images_eV": -0.03}], "hydrogen's_vibrations_in_r²SCAN": {"charge": "+1", "stretches_with_only_that_bond's_atoms_moving_per_cm": [{"bond": "P94–H264", "length_angstrom": 1.415, "with_H": {"harmonic": 2399, "anharmonic_fundamental": 2311}, "with_D": {"harmonic": 1723, "anharmonic_fundamental": 1678}}], "harmonic_modes_of_its_H_with_all_other_atoms_held_per_cm": [519, 540, 568, 572, 2362, 2378], "their_zero_point_energy_eV": {"H": 0.43, "D": 0.304}}, "higher_forms_with_the_passivant": {"charge +3": {"r²SCAN": [{"eV_higher": 0.2, "net_spin_moment_mu_B": 0, "new_bonds_angstrom": {"In84–In99": 3.22, "P94–H264": 1.41, "In97–O112": 2.17, "In97–O162": 2.37, "In98–O113": 2.2, "In99–O137": 2.19, "O105–H263": 1.01, "Al143–O184": 1.78}, "broken_bonds_angstrom": {"P94–In97": 4.17, "P96–In99": 4.11, "In99–O184": 3.87, "In101–O113": 2.6, "O112–Al143": 2.96, "O162–Al207": 2.9}}, {"eV_higher": 0.3, "net_spin_moment_mu_B": 0, "new_bonds_angstrom": {"In97–O112": 2.25, "In98–In99": 2.82, "In99–O137": 2.17, "O113–H264": 0.98, "H114–H263": 0.75, "Al143–O184": 1.77}, "broken_bonds_angstrom": {"P94–In97": 3.32, "P96–In99": 4.02, "In99–O184": 3.52, "In101–O113": 2.56, "In102–H114": 3.31, "O112–Al143": 3.01}}, {"eV_higher": 0.59, "net_spin_moment_mu_B": 0, "new_bonds_angstrom": {"In84–In99": 3.26, "In97–O112": 2.21, "In97–O162": 2.23, "In98–O113": 2.11, "In99–O137": 2.19, "O105–H263": 1.01, "O107–H264": 0.99, "Al143–O184": 1.78}, "broken_bonds_angstrom": {"P94–In97": 3.47, "P96–In99": 4.04, "In97–O107": 2.6, "In99–O184": 3.91, "In101–O113": 3.23, "O112–Al143": 2.88, "O162–Al207": 2.88}}, {"eV_higher": 0.65, "net_spin_moment_mu_B": 0, "new_bonds_angstrom": {"In84–In99": 3.22, "In97–O112": 2.23, "In97–O162": 2.21, "In98–O113": 2.1, "In104–O162": 2.43, "O107–H263": 0.99, "O137–H264": 1.0, "Al143–O184": 1.79}, "broken_bonds_angstrom": {"P94–In97": 3.35, "In97–O107": 2.67, "In99–O184": 3.76, "In101–O113": 3.31, "O112–Al143": 2.86, "O162–Al207": 2.99, "O162–Al246": 2.49}}]}, "charge +2": {"HSE06": [{"eV_higher": 0.1, "net_spin_moment_mu_B": 1, "new_bonds_angstrom": {"In84–In99": 3.01, "P94–H264": 1.41, "P96–H263": 1.41, "In97–O112": 2.15, "In98–O113": 2.13, "In99–O137": 2.17, "In104–O162": 2.38, "Al143–O184": 1.79}, "broken_bonds_angstrom": {"P94–In97": 4.11, "P96–In99": 4.26, "In99–O184": 3.78, "In101–O113": 3.06, "O112–Al143": 3.02, "O162–Al207": 2.86}}], "r²SCAN": [{"eV_higher": 0.29, "net_spin_moment_mu_B": 1, "new_bonds_angstrom": {"In84–In99": 3.22, "In97–O112": 2.24, "In98–In99": 2.84, "In99–O137": 2.21, "O113–H264": 0.99, "H114–H263": 0.75, "Al143–O184": 1.78}, "broken_bonds_angstrom": {"P94–In97": 3.35, "P96–In99": 3.99, "In99–O184": 3.63, "In101–O113": 2.63, "In102–H114": 3.27, "O112–Al143": 2.99}}, {"eV_higher": 0.34, "net_spin_moment_mu_B": 1, "new_bonds_angstrom": {"In84–In99": 3.0, "In97–O112": 2.28, "In98–In99": 2.9, "In99–O137": 2.21, "O111–H263": 0.98, "O113–H264": 0.98, "Al143–O184": 1.79}, "broken_bonds_angstrom": {"P94–In97": 3.27, "P96–In99": 3.99, "In99–O111": 2.88, "In99–O184": 3.94, "In101–O113": 2.79, "O112–Al143": 3.0}}, {"eV_higher": 0.76, "net_spin_moment_mu_B": 1, "new_bonds_angstrom": {"In97–O112": 2.25, "O107–H263": 1.01, "O137–H264": 0.99, "Al143–O184": 1.78}, "broken_bonds_angstrom": {"P94–In97": 3.21, "In98–O107": 2.72, "In99–O184": 3.4, "O112–Al143": 2.91}}]}, "charge +1": {"r²SCAN": [{"eV_higher": 0.55, "net_spin_moment_mu_B": 0, "new_bonds_angstrom": {"In84–In99": 2.93, "P94–H264": 1.42, "P96–H263": 1.41, "In97–O112": 2.16, "In98–O113": 2.17, "In99–O137": 2.22, "In104–O162": 2.38, "Al143–O184": 1.8}, "broken_bonds_angstrom": {"P94–In97": 3.99, "P96–In99": 4.21, "In99–O184": 3.86, "In101–O113": 3.01, "O112–Al143": 2.96, "O162–Al207": 2.87}}, {"eV_higher": 0.68, "net_spin_moment_mu_B": 0, "new_bonds_angstrom": {"In81–H264": 1.87, "In84–In99": 3.16, "In97–O112": 2.23, "In98–In99": 3.06, "In98–H264": 2.05, "In99–O137": 2.15, "O111–H263": 0.98, "Al143–O184": 1.8}, "broken_bonds_angstrom": {"P94–In97": 3.26, "P96–In99": 4.09, "In99–O111": 2.91, "In99–O184": 3.93, "O112–Al143": 2.94}}, {"eV_higher": 0.72, "net_spin_moment_mu_B": 0, "new_bonds_angstrom": {"In81–H264": 1.76, "In97–O112": 2.23, "In98–In99": 2.89, "In99–O137": 2.16, "O111–H263": 0.98, "Al143–O184": 1.79}, "broken_bonds_angstrom": {"P94–In97": 3.35, "P96–In99": 4.24, "In99–O111": 2.76, "In99–O184": 3.9, "O112–Al143": 2.96}}, {"eV_higher": 0.83, "net_spin_moment_mu_B": 0, "new_bonds_angstrom": {"In84–In99": 2.99, "In97–O112": 2.23, "In98–In99": 2.79, "In99–O137": 2.26, "O113–H264": 0.99, "H114–H263": 0.75, "Al143–O184": 1.78}, "broken_bonds_angstrom": {"P94–In97": 3.42, "P96–In99": 4.01, "In99–O184": 3.72, "In101–O113": 2.67, "In102–H114": 3.32, "O112–Al143": 2.98}}, {"eV_higher": 0.86, "net_spin_moment_mu_B": 0, "new_bonds_angstrom": {"In81–In84": 3.02, "In84–In99": 3.13, "P92–In99": 2.78, "In97–O112": 2.37, "In98–In99": 2.83, "In99–O137": 2.16, "O111–H263": 0.98, "O113–H264": 0.98, "Al143–O184": 1.79}, "broken_bonds_angstrom": {"In84–P92": 3.54, "P94–In97": 3.18, "P96–In99": 4.31, "In99–O111": 3.09, "In99–O184": 4.09, "In101–O113": 2.82, "O112–Al143": 3.01}}, {"eV_higher": 1.18, "net_spin_moment_mu_B": 0, "new_bonds_angstrom": {"In81–In98": 3.12, "In84–In99": 2.9, "In97–O112": 2.32, "O107–H263": 1.04, "O137–H264": 0.99, "Al143–O184": 1.78}, "broken_bonds_angstrom": {"P94–In97": 3.02, "In99–O111": 3.31, "In99–O184": 4.04, "O112–Al143": 2.88}}]}, "charge 0": {"r²SCAN": [{"eV_higher": 0.53, "net_spin_moment_mu_B": 1, "new_bonds_angstrom": {"In81–H264": 1.76, "In84–In99": 2.95, "In97–O112": 2.21, "In98–In99": 2.86, "In99–O137": 2.24, "O111–H263": 0.98, "Al143–O184": 1.79}, "broken_bonds_angstrom": {"P94–In97": 3.4, "P96–In99": 4.19, "In99–O111": 2.91, "In99–O184": 4.03, "O112–Al143": 2.97}}, {"eV_higher": 1.03, "net_spin_moment_mu_B": 1, "new_bonds_angstrom": {"In81–H263": 1.74, "In84–H264": 1.77, "In97–O112": 2.15, "In98–In99": 2.76, "In99–O137": 2.2, "Al143–O184": 1.78}, "broken_bonds_angstrom": {"P94–In97": 4.17, "P96–In99": 4.19, "In99–O184": 3.66, "O112–Al143": 2.97}}]}, "charge −1": {"HSE06": [{"eV_higher": 0.19, "net_spin_moment_mu_B": 0, "new_bonds_angstrom": {"In81–H263": 1.74, "In84–H264": 1.77, "In97–O112": 2.2, "In98–In99": 2.75, "In99–O137": 2.2, "Al143–O184": 1.78}, "broken_bonds_angstrom": {"P94–In97": 3.54, "P96–In99": 4.25, "In99–O184": 3.66, "O112–Al143": 2.97}}], "r²SCAN": [{"eV_higher": 0.16, "net_spin_moment_mu_B": 0, "new_bonds_angstrom": {"In81–H263": 1.75, "In84–H264": 1.77, "In97–O112": 2.21, "In98–In99": 2.75, "In99–O137": 2.21, "Al143–O184": 1.78}, "broken_bonds_angstrom": {"P94–In97": 3.46, "P96–In99": 4.2, "In99–O184": 3.67, "O112–Al143": 2.93}}, {"eV_higher": 0.43, "net_spin_moment_mu_B": 0, "new_bonds_angstrom": {"In81–H264": 1.77, "In84–In99": 2.77, "In97–O112": 2.18, "In98–In99": 2.77, "In99–O137": 2.38, "O111–H263": 0.98, "Al143–O184": 1.8}, "broken_bonds_angstrom": {"P94–In97": 3.47, "P96–In99": 4.14, "In99–O111": 3.02, "In99–O184": 4.11, "In101–O235": 3.02, "O112–Al143": 2.97}}]}}, "run_times": ["r²SCAN relaxation in our DFT code, 21 runs (262 to 263 atoms): 101 to 623 s each on 16 vCPUs (AMD EPYC, Intel Xeon).", "search of the defect's forms with the learned potential PET-MAD, 6 runs (261 to 263 atoms): 394 to 1,046 s each on 16 vCPUs (AMD EPYC).", "r²SCAN single point with a search for lower states in our DFT code, 4 runs (262 to 263 atoms): 168 to 340 s each on 16 vCPUs (AMD EPYC).", "r²SCAN rough single points on the proposed forms in our DFT code, 18 runs (261 to 263 atoms): 124 to 316 s each on 16 vCPUs (AMD EPYC, AMD EPYC 9755, Intel Xeon, Intel Xeon 6975P-C, Intel Xeon Platinum 8259CL, Intel Xeon Platinum 8488C).", "r²SCAN relaxation in our DFT code, 135 runs (261 to 263 atoms): 13 to 84 s each on one H100.", "relaxations with a learned potential, and not DFT, 24 runs (261 to 263 atoms): 6 to 31 s each on one shared H100.", "r²SCAN single point with a search for lower states in our DFT code, 16 runs (261 to 263 atoms): 13 to 21 s each on one H100.", "HSE06 relaxation in our DFT code (262 atoms): 233 s on 32 vCPUs (AMD EPYC).", "HSE06 single point with a search for lower states in our DFT code, 2 runs (262 to 263 atoms): 48 to 54 s each on one H200.", "HSE06 relaxation in our DFT code, 21 runs (261 to 263 atoms): 17 to 67 s each on one H100.", "HSE06 single point with a search for lower states in our DFT code, 12 runs (261 to 263 atoms): 45 to 57 s each on one H100.", "HISS single point with a search for lower states in our DFT code, 10 runs (261 to 263 atoms): 61 to 87 s each on one H100.", "HISS single point with a search for lower states in our DFT code (262 atoms): 61 s on one H200.", "TASK single point with a search for lower states in our DFT code, 10 runs (261 to 263 atoms): 13 to 21 s each on one H100.", "TASK single point with a search for lower states in our DFT code (262 atoms): 163 s on 16 vCPUs (AMD EPYC).", "r²SCAN displacements of hydrogen in our DFT code (263 atoms): 1,354 s on 16 vCPUs (Intel Xeon 6975P-C).", "HSE06 relaxation in our DFT code, 3 runs (263 atoms): 21 to 47 s each on one H200."]}